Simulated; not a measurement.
{"reaction": "NiCl2(tmeda) → NiCl(tmeda) + Cl", "what": "Loss of Cl from dichloro(tetramethylethylenediamine)nickel as a radical, in the gas", "ligands": {"tmeda": "tetramethylethylenediamine"}, "about": "Each species is calculated as one uncharged molecule in vacuum, in its lowest form found, whatever its form in a real solid, liquid or vapour. Molecules are chosen to fill series, and some have never been made.", "series": ["Loss of Cl from MCl2(tmeda) as a radical, in the gas"], "method": {"program": "The DFT code, in Gaussian basis sets, with all electrons and scalar relativity (X2C).", "structures": "Shapes, conformers and spins were searched with the learned potential OrbMol-v2. The lowest few of each spin were then relaxed in PBE0-D3(BJ), which also gave the harmonic vibrations. That used x2c-TZVPPall on C and H, and the energies' basis on other atoms.", "energies": "Single points on those structures, each with a search for lower electronic states, in x2c-TZVPPall (quadruple zeta from K on) with added diffuse functions, and with no counterpoise correction. Open shells are unrestricted, and so is a singlet where that lowers it. Each species has the spin that is lowest in ωB97M-V, which is the main method. ωB97M(2) is a double hybrid. Its second-order term can fail badly for a partly filled d shell, above all in the first row.", "CCSD(T)": "On restricted Hartree–Fock orbitals, in x2c-TZVPPall, plus MP2's change on going to x2c-QZVPPall with added diffuse functions. Hf to Hg instead have cc-pwCVTZ-PP and cc-pwCVQZ-PP, with core potentials. The valence is correlated, with any shells just under it, and the rest is frozen. It isn't extrapolated to a complete basis.", "thermal_terms": "An ideal gas at 1 bar, of rigid rotors with PBE0-D3(BJ)'s unscaled harmonic vibrations. The entropy of modes under about 100 cm⁻¹ is damped by Grimme's formula. Only one conformer counts, so entropies and free energies of floppy molecules are rough. All the methods share these terms, and the spin–orbit shift.", "charges_and_bond_orders": "Intrinsic charges and spin populations come from the DFT code's own form of intrinsic atomic orbitals, and bond orders are Wiberg–Mayer indices in similar orbitals.", "spin_orbit_coupling": "Only degenerate radicals' first-order lowering is counted, from their PBE0 orbitals, or for a free atom from the DFT code's built-in PBE atom."}, "check_against_measurements": "On 30 measured transition metals' bond enthalpies (nearly all to F, Cl or methyl, and none of them to Zr or Hf), ωB97M-V is off by a mean of 18 kJ/mol (4.8%), and passes the marks that were set beforehand. Its changes between like molecules are 23% off, and 47 of the 49 clear ones have the right sign. The other methods' mean errors are PBE0-D3(BJ) 3.7%, r²SCAN-D4 6.2%, ωB97M(2) 5.3%, CCSD(T) 3.8% on 25. CCSD(T)'s leaves out 1 case with a free Cu atom or opposed spins, withheld by a rule made after this check showed that such values can be far off.", "check_of_the_search": "Of 139 random reactions that were searched again, with 2.5 times the effort and other random starts, 0 of 263 species and 2 of 32 saddles came out over 4 kJ/mol lower. The largest fall in a barrier was 41 kJ/mol (13%). The reaction enthalpies moved by a mean of 0.1 kJ/mol (0.04%). That leaves out 1 whose repeat hadn't ended.", "doubts": ["Some of these results are doubtful; see the notes after them."], "products_less_reactants": {"enthalpy_at_298_K_kJ_per_mol": {"ωB97M-V": 360.5, "PBE0-D3(BJ)": 360.4, "r²SCAN-D4": 370.9, "ωB97M(2)": 314.6, "CCSD(T)": 342.7}, "agreement": "The 5 values agree on its sign. They span 56 kJ/mol, or 16% of ωB97M-V's.", "its_parts_kJ_per_mol": {"ωB97M-V electronic energy": 368.9, "spin–orbit shift": -3.7, "PBE0-D3(BJ) zero-point energy": -7.6, "heating to 298 K": 2.9}, "PBE0-D3(BJ)_entropy_at_298_K_J_per_mol_K": 144, "ωB97M-V_Gibbs_energy_at_1_bar_kJ_per_mol": {"298 K": 318, "500 K": 289, "700 K": 260}, "D3(BJ)_dispersion's_part_of_PBE0's_value_kJ_per_mol": 15.0}, "the_broken_bond_in_PBE0-D3(BJ)": {"ligand": "Cl", "distances_Å": {"Ni–Cl": 2.202}, "bond_order": 0.42, "relaxed_force_constant_N_per_m": 150, "ligand's_intrinsic_charge_e": -0.72, "ligand's_Bader_charge_e": -0.69, "electronic_energy_to_part_the_unrelaxed_fragments_kJ_per_mol": 446, "their_relaxation_afterwards_kJ_per_mol": {"the rest": -77, "the ligand": 0}}, "ceilings_on_the_rate": {"method": "A rough ceiling, as no path was searched: the equilibrium constant, times the rate at which the two products would rejoin if every collision of hard spheres 5 Å across did so, and at most kT/h. A barrier to rejoining, a change of spin or the need to line up makes the real rate lower, perhaps by powers of ten. It's the forward rate alone, in the high-pressure limit, so a small molecule at a reactor's pressure can be far slower, and a surface far faster. The rates aren't checked against measurements, and an error of 10 kJ/mol changes one 8-fold at 300 °C. The methods share their entropies, whose error can be tenfold too, and isn't in the spread.", "200 °C": {"log10_of_the_rate_per_s": {"ωB97M-V": -22.5, "PBE0-D3(BJ)": -22.5, "r²SCAN-D4": -23.6, "ωB97M(2)": -17.4, "CCSD(T)": -20.5}, "spread_across_methods_in_powers_of_ten": 6.2, "in_ωB97M-V": {"set_by": "the products' parting", "ΔH_kJ_per_mol": 361, "log10_of_the_prefactor_of_exp(−ΔH/RT)_per_s": 17.3}}, "300 °C": {"log10_of_the_rate_per_s": {"ωB97M-V": -15.6, "PBE0-D3(BJ)": -15.6, "r²SCAN-D4": -16.5, "ωB97M(2)": -11.4, "CCSD(T)": -14.0}, "spread_across_methods_in_powers_of_ten": 5.1, "in_ωB97M-V": {"set_by": "the products' parting", "ΔH_kJ_per_mol": 361, "log10_of_the_prefactor_of_exp(−ΔH/RT)_per_s": 17.3}}, "400 °C": {"log10_of_the_rate_per_s": {"ωB97M-V": -10.7, "PBE0-D3(BJ)": -10.7, "r²SCAN-D4": -11.5, "ωB97M(2)": -7.2, "CCSD(T)": -9.4}, "spread_across_methods_in_powers_of_ten": 4.4, "in_ωB97M-V": {"set_by": "the products' parting", "ΔH_kJ_per_mol": 360, "log10_of_the_prefactor_of_exp(−ΔH/RT)_per_s": 17.2}}}, "species": [{"species": "NiCl2(tmeda)", "name": "dichloro(tetramethylethylenediamine)nickel", "formula": "C6H16Cl2N2Ni", "spin": "triplet", "⟨S²⟩_in_ωB97M-V": 2.005, "spins_tried": ["singlet", "triplet"], "electronic_energies_of_other_low_spins_over_this_one_kJ_per_mol": {"broken-symmetry singlet (a mixture of spins, with ⟨S²⟩ = 0.29 in ωB97M-V)": {"ωB97M-V": 70.3, "PBE0-D3(BJ)": 69.0, "r²SCAN-D4": 56.3, "ωB97M(2)": 20.2}}, "starts_relaxed": {"by the learned potential": 82, "by DFT, until clearly higher": 2}, "in_PBE0-D3(BJ)": {"bonds_to_the_centre": [{"ligand": "Cl", "count": 2, "distances_Å": {"Ni–Cl": 2.202}, "bond_order": 0.42, "relaxed_force_constant_N_per_m": 150, "ligand's_intrinsic_charge_e": -0.72}, {"ligand": "tmeda", "count": 1, "binds": "by 2 of its 2 possible donor atoms", "distances_Å": {"Ni–N": [2.087, 2.088]}, "sum_of_those_bonds'_orders": 0.55, "ligand's_intrinsic_charge_e": 0.27}], "angles_degrees": {"Cl–Ni–Cl": [140], "Cl–Ni–N": [104, 105], "N–Ni–N": [88]}, "centre's_charge_e": {"intrinsic": 1.17, "Bader": 1.11}, "centre's_intrinsic_spin_population": 1.69, "dipole_moment_D": 7.78, "highest_filled_level_eV": -6.9, "orbital_gap_eV": 5.13, "zero_point_energy_kJ_per_mol": 604.5, "entropy_at_298_K_J_per_mol_K": 502, "strongest_harmonic_infrared_bands_[cm⁻¹,km/mol]": [[386, 56], [1496, 104], [1503, 45], [3021, 187], [3034, 91]], "atoms_Å": "Ni 0.000 0.000 0.000; Cl -1.173 -0.683 1.733; Cl 0.713 1.858 -0.941; C 2.001 -1.727 1.350; N 1.668 -1.254 0.003; C 2.848 -0.606 -0.578; C 1.222 -2.376 -0.833; C 0.446 -1.876 -2.031; N -0.737 -1.116 -1.603; C -1.216 -0.265 -2.696; C -1.818 -2.018 -1.194; H 2.816 -2.459 1.310; H 1.119 -2.165 1.811; H 2.316 -0.880 1.958; H 3.685 -1.314 -0.618; H 3.123 0.252 0.031; H 2.631 -0.233 -1.575; H 2.078 -2.979 -1.161; H 0.589 -3.015 -0.216; H 1.067 -1.208 -2.629; H 0.153 -2.716 -2.673; H -1.505 -0.875 -3.560; H -0.439 0.443 -2.975; H -2.083 0.299 -2.356; H -2.658 -1.430 -0.831; H -2.137 -2.632 -2.045; H -1.498 -2.656 -0.375"}}, {"species": "NiCl(tmeda)", "name": "chloro(tetramethylethylenediamine)nickel", "formula": "C6H16ClN2Ni", "spin": "doublet", "⟨S²⟩_in_ωB97M-V": 0.758, "starts_relaxed": {"by the learned potential": 40, "by DFT, until clearly higher": 1}, "in_PBE0-D3(BJ)": {"bonds_to_the_centre": [{"ligand": "Cl", "count": 1, "distances_Å": {"Ni–Cl": 2.118}, "bond_order": 0.51, "relaxed_force_constant_N_per_m": 170, "ligand's_intrinsic_charge_e": -0.7}, {"ligand": "tmeda", "count": 1, "binds": "by 2 of its 2 possible donor atoms", "distances_Å": {"Ni–N": [2.038, 2.07]}, "sum_of_those_bonds'_orders": 0.45, "ligand's_intrinsic_charge_e": 0.2}], "angles_degrees": {"Cl–Ni–N": [121, 152], "N–Ni–N": [87]}, "centre's_charge_e": {"intrinsic": 0.5, "Bader": 0.56}, "centre's_intrinsic_spin_population": 0.92, "dipole_moment_D": 8.86, "highest_filled_level_eV": -4.52, "orbital_gap_eV": 3.95, "zero_point_energy_kJ_per_mol": 596.9, "entropy_at_298_K_J_per_mol_K": 481, "strongest_harmonic_infrared_bands_[cm⁻¹,km/mol]": [[1495, 81], [2991, 247], [3002, 40], [3013, 124], [3116, 51]], "atoms_Å": "Ni 0.000 0.000 0.000; Cl 1.165 0.313 1.741; C -2.889 -0.294 -0.228; N -1.675 -0.660 -0.955; C -1.614 -2.117 -1.083; C -1.655 -0.014 -2.273; C -0.248 0.014 -2.832; N 0.666 0.613 -1.861; C 0.606 2.072 -1.889; C 2.042 0.178 -2.076; H -2.870 -0.755 0.758; H -2.925 0.787 -0.099; H -3.791 -0.627 -0.761; H -1.588 -2.563 -0.090; H -0.708 -2.416 -1.606; H -2.488 -2.501 -1.629; H -2.023 1.005 -2.144; H -2.335 -0.519 -2.973; H 0.095 -1.003 -3.031; H -0.234 0.550 -3.791; H 1.227 2.467 -1.087; H -0.414 2.414 -1.719; H 0.959 2.466 -2.854; H 2.426 0.513 -3.050; H 2.667 0.583 -1.281; H 2.094 -0.909 -2.024"}}, {"species": "Cl", "name": "chlorine atom", "formula": "Cl", "smiles": "[Cl]", "spin": "doublet", "⟨S²⟩_in_ωB97M-V": 0.752}], "notes_on_the_results": {"doubts": ["The reaction energy by ωB97M(2) lies 46 kJ/mol outside the range of ωB97M-V, PBE0-D3(BJ) and r²SCAN-D4. Either side may be wrong, as where one determinant describes a species badly."]}, "run_times": ["search over shapes, conformers and spins, with the learned potential OrbMol-v2, 2 runs (26 to 27 atoms): 163 to 365 s each on 4 vCPUs (AMD EPYC).", "PBE0-D3(BJ) relaxations and vibrations, in the DFT code, 2 runs (26 to 27 atoms): 474 to 1,308 s each on 16 vCPUs (AMD EPYC).", "single points in four functionals, with PBE0's charges and bond orders, in the DFT code, 3 runs (26 to 27 atoms): 396 to 609 s each on 16 vCPUs (AMD EPYC).", "PBE0-D3(BJ) relaxations and vibrations, in the DFT code (1 atoms): 5 s on 4 vCPUs (Intel Xeon).", "single points in four functionals, with PBE0's charges and bond orders, in the DFT code (1 atoms): 7 s on 4 vCPUs (Intel Xeon).", "CCSD(T) in a triple-zeta basis, and MP2 in a quadruple-zeta one, in the DFT code, 2 runs (26 to 27 atoms): 161 to 217 s each on one H200.", "CCSD(T) in a triple-zeta basis, and MP2 in a quadruple-zeta one, in the DFT code (1 atoms): 4 s on 4 vCPUs (AMD EPYC).", "PBE0-D3(BJ) single points of the two unrelaxed fragments, in the DFT code (26 atoms): 54 s on 8 vCPUs (AMD EPYC)."]}